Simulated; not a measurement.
{"formula": "Cu3VTe3Se", "space_group": "R3m", "property": "band gap under pressure", "method": {"name": "r²SCAN, from cells of slightly less and more volume with the shape and atoms relaxed, at 0 K", "program": "dft", "known_error": "In our tests of r²SCAN on nine mostly stiff crystals without moments, the gap's dE/d ln V was on average 1.0 eV from the measured one and its dE/dP 7 meV per GPa, though a soft crystal's error per GPa can be many times that."}, "notes": ["The slopes leave out spin–orbit coupling, which can change them.", "The remaining notes are on the crystal's structure and ground state.", "r²SCAN puts Cu's and Ag's filled d levels too high, so such a compound's gap is typically 0.6 to 1.1 eV too narrow, and can close."], "caution": "Some of these results are doubtful; see the notes after them.", "values": {"gap_slope_with_pressure_meV_per_GPa": -9.5, "gap_slope_with_log_volume_eV": 0.34, "least_direct_gap_slope_with_log_volume_eV": -0.07, "hydrostatic_bulk_modulus_GPa": 35.5}, "structure": {"cell": {"a": 8.174, "c": 10.265}, "sites": [["Cu", "9b", 0.1638, 0.8362, 0], ["V", "3a", 0, 0, 0.1662], ["Te", "9b", 0.1704, 0.8296, 0.2496], ["Se", "3a", 0, 0, 0.9379]], "relaxed_in": "r²SCAN", "starting_structure": "a calculated one from the Materials Project"}, "ground_state": {"method": "r²SCAN", "program": "dft", "energy_above_hull_meV_per_atom": 2, "band_gap_eV": 0.65, "band_gap_with_spin_orbit_eV": 0.61, "magnetic_order": "none"}, "notes_on_the_results": {"notes": ["With 2% less and more volume (steps of 0.02 in ln V), and the shape and atoms relaxed, the pressure changes by +0.74 and −0.68 GPa, which is a bulk modulus of 35.5 GPa. Each 1% of volume changes a by 0.30% and c by 0.40%.", "The r²SCAN gap changes by −8 meV when squeezed and by +6 meV when stretched, so dE/d ln V is 0.34 eV and dE/dP is −9.5 meV per GPa.", "The least direct gap changes by +1 meV when squeezed and by −2 meV when stretched, so its dE/d ln V is −0.07 eV and its dE/dP is 2.1 meV per GPa.", "A slope of under 1 eV in the volume is within the method's error, so even its sign is unsure."]}, "run_times": {"this_property": ["r²SCAN relaxation in a fixed cell, 7 runs (8 atoms, 200 k-points): from 24 s (2 steps) to 46 s (5 steps) on 4 vCPUs (AMD EPYC), summing to 4.0 min.", "r²SCAN single point with band energies, 3 runs (8 atoms, bands at 29 k-points): from 16 s (112 k-points) to 17 s (108 k-points) on 4 vCPUs (AMD EPYC), summing to 50 s.", "Together these used 19 vCPU-minutes."]}}